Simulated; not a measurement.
{"formula": "Sr4SbSe2Cl", "space_group": "I4/mmm", "property": "refractive index and optical absorption", "method": {"name": "r²SCAN+rVV10 by independent particles, moved to HSE06's gap, without excitons, local fields, phonons or spin–orbit coupling", "program": "dft", "known_error": "In our tests on 54 crystals with direct gaps over 1.2 eV, it missed the refractive index measured below the gap by 3% on average, while Abbe numbers were about a quarter too high, and absorption near the edge was often only half the measured."}, "notes": ["If p, d or f levels of Sb form a band edge, spin–orbit coupling mixes them, which can brighten a weak or forbidden transition, though not one that parity forbids, and can shrink the spread between polarisations.", "The onsets share the error of HSE06's gap. In our tests on 150 semiconductors to which it gave 1 to 4 eV, HSE06 missed the measured gap by 0.3 eV on average, and was up to about 1 eV too narrow in ionic ones.", "Coordinates of k are in the reciprocal axes of the conventional cell.", "The remaining notes are on the crystal's structure and ground state.", "The gap in r²SCAN+rVV10 is typically 20 to 30% too narrow, by our tests.", "With spin–orbit coupling a gap in r²SCAN+rVV10 is usually too narrow, so it needn't be nearer the real one than the gap without."], "caution": "Some of these results are doubtful; see the notes after them.", "structure": {"cell": {"a": 6.347, "c": 12.712}, "sites": [["Sr", "4c", 0, 0.5, 0], ["Sr", "4e", 0, 0, 0.2496], ["Sb", "2a", 0, 0, 0], ["Se", "4d", 0, 0.5, 0.25], ["Cl", "2b", 0, 0, 0.5]], "relaxed_in": "r²SCAN+rVV10", "starting_structure": "a calculated one from the Alexandria database"}, "values": {"refractive_index_at_long_wavelengths": 2.35, "electronic_permittivity": 5.52, "refractive_index_at_589_nm": 2.69, "refractive_index_at_589_nm_by_polarisation": {"across c": 2.71, "along c": 2.66}, "birefringence_at_long_wavelengths": 0.049, "birefringence_at_589_nm": 0.05, "abbe_number": null, "onset_of_direct_absorption_at_1_per_μm_eV": 1.77, "onset_above_band_gap_eV": 0.07, "onset_of_direct_absorption_at_10_per_μm_eV": 2.64, "direct_absorption_at_589_nm_per_μm": 4.5, "efficiency_of_an_ideal_solar_cell_0.5_μm_thick_by_direct_absorption_percent": 25.9}, "ground_state": {"method": "r²SCAN+rVV10", "program": "dft", "energy_above_hull_meV_per_atom": 52, "magnetic_order": "none"}, "notes_on_the_results": {"notes": ["Every transition is moved up by 0.38 eV, which makes the least direct gap 1.72 eV, as in HSE06. That is also its band gap, to within 0.02 eV.", "The transition across r²SCAN+rVV10's least direct gap, at the zone-boundary point k = (0, 0, 1), is weak: its Kane energy 2|p|²/m is 0.98 eV, as a mean over polarisations (0.00 across c and 2.9 along c). Several states lie at each end, and the Kane energy is summed over those at one end. The first transition at that point whose mean Kane energy is 1 eV or more lies 0.59 eV higher.", "Some polarisation reaches 1 per μm at 1.73 eV, and at 2.01 eV all of them do, a spread of 0.29 eV. By axis, it is first reached at 2.01 eV across c and 1.73 eV along c.", "Up to 9 eV, the mean ε₂, smoothed by 0.1 eV, has peaks of 4.5 at 3.7 eV and 6.4 at 6.2 eV.", "Light of 589 nm lies above the direct gap, so the index there is the real part of a complex one, which we haven't tested and which can change fast with the wavelength. The mean index rises by 0.0655 from 656 to 486 nm, for an Abbe number of 25.8, which doesn't count, since the crystal absorbs at or near those wavelengths.", "Sunlight (AM1.5G) offers 22.5 mA/cm² above the band gap of 1.70 eV, of which a film 500 nm thick on a mirror, with no reflection at its front, absorbs 20.1. With only the radiative loss of a perfect absorber with that gap, a film's efficiency would be 25.9%.", "Spin–orbit coupling, which is left out, narrows the least direct gap by 0.15 eV, and may move the onsets by as much."]}, "run_times": {"this_property": ["HSE06 single point with band energies (8 atoms, 75 k-points, bands at 2 k-points): 16 s on 16 vCPUs (Intel Xeon).", "r²SCAN+rVV10 single point with independent-particle optics (8 atoms, 75 k-points, 112 bands, k·p interpolation between the k-points): 67 s on 4 vCPUs (Intel Xeon).", "r²SCAN+rVV10 single point with independent-particle optics (8 atoms, 75 k-points, 1 k-point for the optics, 34 empty bands): 30 s on 4 vCPUs (Intel Xeon).", "Together these used 11 vCPU-minutes."]}}